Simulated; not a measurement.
{"formula": "Tm", "space_group": "P6_3/mmc", "property": "relaxed structure and ground state", "method": {"name": "r²SCAN", "program": "VASP 6.6.1", "in_general": "The crystal is relaxed with density functional theory in VASP, a plane-wave PAW code, using r²SCAN, a meta-GGA functional, with spin. DFT starts from a learned potential's guess (PET-MAD or PET-OMat) where that lies near the starting structure, and from the starting structure too where the guess goes far. A few collinear magnetic orders are tried wherever a moment survives, and the relaxation keeps the starting symmetry unless such an order lowers it. All this is at 0 K, for perfectly ordered crystals, without zero-point energy, spin–orbit coupling, a Hubbard U or long-range dispersion forces. VASP gives the energies, forces and stresses, and our own optimiser moves the atoms and the cell, with the stress corrected for the finite cutoff.", "caveats": ["Holding 4f in the core leaves false steps in formation energy. Beyond La's own error against measurement, our sesquioxides in plain r²SCAN are bound too weakly by 0.4 eV for each Pr, 0.2 for Nd and 0.1 for Sm, Gd or Lu, and too strongly by 0.1 for Tb to Er and 0.25 for Tm.", "The steps are smaller in halides and alloys. The energy above competing phases mostly cancels these steps. A frozen 4f shell overstates the lanthanides' contraction. In our r²SCAN tests against measured cells, insulators' volumes were typically 2% too large with Pr or Nd and 1 to 2% too small with Dy to Tm, against 0.5% too large with Y, La or Lu.", "Our PAW files hold the 4f electrons of Tm in the core, as those of a trivalent ion, so its 4f moments and levels are left out unless a method treats that shell by name."]}, "notes": ["Tm is calculated as trivalent, with its 4f electrons held in the core, so their moment and levels are left out.", "Holding 4f in the core leaves false steps in formation energy. Beyond La's own error against measurement, our sesquioxides in plain r²SCAN are bound too weakly by 0.4 eV for each Pr, 0.2 for Nd and 0.1 for Sm, Gd or Lu, and too strongly by 0.1 for Tb to Er and 0.25 for Tm. The steps are smaller in halides and alloys. The energy above competing phases mostly cancels these steps. A frozen 4f shell overstates the lanthanides' contraction. In our r²SCAN tests against measured cells, insulators' volumes were typically 2% too large with Pr or Nd and 1 to 2% too small with Dy to Tm, against 0.5% too large with Y, La or Lu."], "values": {"volume_Å3_per_atom": 30.62, "density_g_per_cm3": 9.16, "formation_energy_eV_per_atom": 0.0, "band_gap_eV": 0.0, "magnetic_order_without_4f_moments": "ferromagnetic", "net_spin_moment_without_4f_moments_μB_per_formula_unit": 0.6, "largest_atomic_spin_moment_without_4f_moments_μB": 0.34}, "structure": {"cell": {"a": 3.53, "c": 5.675}, "sites": [["Tm", "2c", "1/3", "2/3", 0.25]], "relaxed_in": "r²SCAN", "starting_structure": "a measured one from the Crystallography Open Database", "before_relaxation": {"space_group": "P6_3/mmc", "cell": {"a": 3.543, "c": 5.571}, "sites": [["Tm", "2c", "1/3", "2/3", 0.25]]}}, "measured": ["Measured at an unlisted temperature: a = 3.543 Å and c = 5.571 Å (Harris and Raynor, Journal of the Less-Common Metals 17, 336, 1969; COD 1540058). The relaxed volume is 1.1% larger."], "notes_on_the_results": {"notes": ["Relaxed Tm: space group P6_3/mmc, 2 atoms in the primitive cell, 30.62 Å³ per atom, 9.16 g/cm³", "Neighbours: Tm has 12 Tm (6 at 3.49 and 6 at 3.53 Å) [anticuboctahedron].", "Formation energy: 0.000 eV per atom, from hcp Tm (space group P6_3/mmc, with weak ferromagnetic 5d moments in r²SCAN; another order or stacking of that metal may lie slightly lower).", "Magnetism: ferromagnetic, with a net moment of 0.60 μB per formula unit (μ₀M = 0.228 T). The moments within atomic spheres, whose radii are about 0.4 of each atom's shortest bond and so grow with it, are Tm 0.34 μB. Tm's 4f moment is left out, since its 4f electrons are held in the core.", "This is the lowest state found from seven collinear starts. On the structure relaxed from parallel spins, rougher runs with fewer k-points give the states these energies in meV per Tm, by the share of Tm–Tm pairs that are opposed: parallel, 0; half at 3.49 Å (0.2 μB on Tm), +7.2; no moments, +30. With each relaxed and with the full k-points, the best other state lies 8.5 meV per Tm higher.", "Band gap (r²SCAN): none, so it is a metal. The density of states at the Fermi level, averaged over about 0.1 eV, is 0.84 per eV per atom. Its spin polarisation is 1%, in favour of the minority spin."]}, "run_times": {"this_calculation": ["VASP, r²SCAN single point, 10 runs (light settings): from 23 s (2 atoms, 100 k-points, spin-polarised) to 2.9 min (4 atoms, 504 k-points, spin-polarised) on 4 vCPUs (AMD EPYC), summing to 13 min.", "VASP, r²SCAN single point (4 atoms, 576 k-points, spin-polarised, light settings): 87 s on 16 vCPUs (AMD EPYC).", "The learned potential PET-OMat, finite-difference Hessian to precondition DFT's relaxation, 5 runs: from 12 s (2 atoms) to 14 s (4 atoms) on 4 vCPUs (AMD EPYC), summing to 66 s.", "VASP, r²SCAN relaxation (2 atoms, 968 k-points, spin-polarised, 4 steps): 4.4 min on 4 vCPUs (AMD EPYC).", "VASP, r²SCAN relaxation, 4 runs (spin-polarised): from 3.7 min (4 atoms, 243 k-points, 4 steps) to 7.0 min (4 atoms, 1,125 k-points, 3 steps) on 16 vCPUs (AMD EPYC), summing to 19 min.", "VASP, r²SCAN single point with band energies (2 atoms, 2,250 k-points, bands at 174 k-points, spin-polarised): 60 s on 16 vCPUs (Intel Xeon).", "Together these used 7.0 vCPU-hours."]}}